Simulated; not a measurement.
{"formula": "Ca3Zn2Al9", "space_group": "Immm", "property": "relaxed structure and formation energy", "method": {"name": "r²SCAN", "program": "dft", "known_error": "On alloys and other crystals with few anions or none in our tests, it missed measured formation enthalpies by 0.05 eV per atom and volumes by 1.5% on average. Its competing phases and elements may have used any of our builds. Put on one zero, their energies agreed within 0.13 meV per atom in nine of ten, but about one magnetic run in fifty ended in another state."}, "notes": ["A learned potential took the relaxation's first steps, and DFT finished it. No distortion of lower symmetry was looked for, except any that an order of spins or orbitals brings, so the crystal may be unstable against one.", "The hull is built from a list of measured and predicted phases of these elements, in the same method. Most of those were relaxed by a learned potential and then loosely by DFT, which in a few left the potential's cell as it was.", "The states at the Fermi level are averaged over about 0.1 eV.", "A label such as Ca1 counts that element's sites, in the structure's order.", "The formation energy is relative to fcc Ca, hcp Zn and fcc Al.", "Our list of phases has no other structure of this formula, so none was compared."], "structure": {"cell": {"a": 4.354, "b": 10.136, "c": 12.519}, "sites": [["Ca", "2a", 0, 0, 0], ["Ca", "4i", 0, 0, 0.3082], ["Zn", "4h", 0, 0.1993, 0.5], ["Al", "2d", 0.5, 0, 0.5], ["Al", "8l", 0, 0.2799, 0.1377], ["Al", "8l", 0, 0.369, 0.3438]], "relaxed_in": "r²SCAN", "before_relaxation": {"source": "a calculated one from the Alexandria database", "space_group": "Immm", "cell": {"a": 4.401, "b": 10.139, "c": 12.587}, "sites": [["Ca", "2a", 0, 0, 0], ["Ca", "4i", 0, 0, 0.3063], ["Zn", "4h", 0, 0.1931, 0.5], ["Al", "2d", 0.5, 0, 0.5], ["Al", "8l", 0, 0.2799, 0.1397], ["Al", "8l", 0, 0.3685, 0.3453]]}}, "values": {"formation_energy_eV_per_atom": -0.239, "energy_above_hull_meV_per_atom": 64, "cohesive_energy_eV_per_atom": 3.2, "band_gap_eV": 0.0, "states_at_fermi_level_per_eV_per_atom": 0.31, "unenhanced_sommerfeld_coefficient_mJ_per_K2_per_mol_of_atoms": 0.73, "density_g_per_cm3": 2.97, "volume_Å3_per_atom": 19.73, "magnetic_order": "none", "dimensions_of_bonding": 3, "is_polar": false, "nearest_neighbours_Å": {"Zn–Al": 2.6, "Al–Al": 2.65, "Ca–Zn": 3.14, "Ca–Al": 3.18}, "neighbours": {"Ca1": "12 Al (8 at 3.21 and 4 at 3.32 Å), 4 Zn at 3.75 Å and 2 Ca at 3.86 Å", "Ca2": "2 Zn at 3.14 Å, 14 Al at 3.18 to 3.77 Å and 1 Ca at 3.86 Å", "Zn": "8 Al (2 at 2.60, 4 at 2.78 and 2 at 2.97 Å) and 2 Ca at 3.14 Å", "Al1": "4 Al at 2.82 Å, 4 Zn at 2.97 Å and 4 Ca at 3.24 Å [cuboctahedron]", "Al2": "4 Al (2 at 2.66, 1 at 2.73 and 1 at 2.82 Å), 2 Zn at 2.78 Å and 4 Ca (2 at 3.19, 1 at 3.32 and 1 at 3.55 Å) [1 more Al at 3.45 Å]", "Al3": "1 Zn at 2.60 Å, 4 Al (1 at 2.65, 2 at 2.66 and 1 at 2.73 Å) and 4 Ca (2 at 3.18 and 2 at 3.21 Å)"}, "lowest_mixture_of_other_formulas": [{"formula": "CaZnAl3", "space_group": "I4mm", "share_of_atoms": 0.536, "formation_energy_eV_per_atom": -0.314, "structure_is_from": "OQMD"}, {"formula": "Ca2ZnAl7", "space_group": "P4mm", "share_of_atoms": 0.357, "formation_energy_eV_per_atom": -0.268, "structure_is_by_analogy": true}, {"formula": "CaAl2", "space_group": "Fd-3m", "share_of_atoms": 0.107, "formation_energy_eV_per_atom": -0.363, "structure_is_from": "the Materials Project"}], "energy_above_that_mixture_meV_per_atom": 64}, "notes_on_the_results": {"notes": ["No moments survive from a start with parallel spins."]}, "run_times": {"relaxation_and_ground_state": ["The learned potential PET-MAD, first guess at the structure, which DFT may not use (14 atoms): 12 s on 4 vCPUs (AMD EPYC).", "r²SCAN single point, 2 runs (14 atoms): 20 s (45 k-points, spin-polarised) and 20 s (135 k-points, light settings) on 4 vCPUs (Intel Xeon).", "r²SCAN single point, 2 runs (14 atoms): 7 s (324 k-points) and 10 s (135 k-points, spin-polarised, light settings) on 16 vCPUs.", "r²SCAN relaxation, 2 runs (14 atoms): 8 s (324 k-points, 5 steps) and 18 s (135 k-points, 6 steps) on 16 vCPUs.", "r²SCAN single point with band energies (14 atoms, 160 k-points, bands at 135 k-points): 18 s on 16 vCPUs (Intel Xeon).", "Together these used 20 vCPU-minutes."]}}